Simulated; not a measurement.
{"formula": "CrH2C4PO4", "space_group": "Cmce", "property": "electric field gradients and quadrupole couplings", "method": {"name": "r²SCAN+rVV10", "program": "dft", "known_error": "In our tests on 74 crystals, 83 quadrupole couplings of various elements lay typically 10% from the measured ones, and within 25% four times in five, though small ones can be far off."}, "notes": ["The gradients are for atoms at rest. Vzz is the tensor's principal value of largest size. A coupling is the size of eQVzz/h, for the isotope's tabulated quadrupole moment Q (Stone, IAEA, INDC(NDS)-0833, 2021). A site's number counts its element's sites in the structure's order.", "Our tests had no ²H. Where water or a CH₃, NH₃ or NH₄ group turns, a measured coupling is an average, and can be far smaller.", "The remaining notes are on the crystal's structure and ground state.", "In a crystal of molecules, the gap in r²SCAN+rVV10 was typically 35 to 45% narrower than by G₀W₀ in our tests."], "structure": {"cell": {"a": 12.115, "b": 11.292, "c": 9.523}, "sites": [["Cr", "8d", 0.1208, 0, 0], ["H", "8f", 0, 0.1713, 0.2271], ["H", "8f", 0, 0.2567, 0.0239], ["C", "16g", 0.1222, 0.0734, 0.8232], ["C", "16g", 0.2323, 0.1, 0.0628], ["P", "8f", 0, 0.1427, 0.0832], ["O", "16g", 0.1267, 0.1162, 0.7139], ["O", "16g", 0.1967, 0.1585, 0.3972]], "relaxed_in": "r²SCAN+rVV10", "starting_structure": "a measured one from the Crystallography Open Database"}, "values": {"sites": {"Cr": {"Vzz_1e21_V_per_m2": -7.22, "asymmetry": 0.54, "isotope": "53Cr", "quadrupole_coupling_size_MHz": 26.2, "highest_NQR_line_MHz": 13.7}, "H1": {"Vzz_1e21_V_per_m2": 1.74, "asymmetry": 0.06, "isotope": "2H", "quadrupole_coupling_size_MHz": 0.12, "highest_NQR_line_MHz": 0.092}, "H2": {"Vzz_1e21_V_per_m2": 1.74, "asymmetry": 0.06, "isotope": "2H", "quadrupole_coupling_size_MHz": 0.12, "highest_NQR_line_MHz": 0.092}, "C1": {"Vzz_1e21_V_per_m2": -6.92, "asymmetry": 0.01}, "C2": {"Vzz_1e21_V_per_m2": -6.66, "asymmetry": 0.07}, "P": {"Vzz_1e21_V_per_m2": -4.58, "asymmetry": 0.36}, "O1": {"Vzz_1e21_V_per_m2": -1.52, "asymmetry": 0.18, "Vzz_axis": "towards a neighbouring C", "isotope": "17O", "quadrupole_coupling_size_MHz": 0.943, "highest_NQR_line_MHz": 0.281}, "O2": {"Vzz_1e21_V_per_m2": -0.85, "asymmetry": 0.57, "Vzz_axis": "towards a neighbouring C", "isotope": "17O", "quadrupole_coupling_size_MHz": 0.528, "highest_NQR_line_MHz": 0.15}}}, "ground_state": {"method": "r²SCAN+rVV10", "program": "dft", "energy_above_hull_meV_per_atom": 687, "magnetic_order": "none"}, "notes_on_the_results": {"notes": ["By Löwdin's projections, O1's p orbital along the axis of Vzz holds 1.58 electrons, and the two across it 1.49 each on average; O2's p orbital along the axis of Vzz holds 1.57 electrons, and the two across it 1.50 each on average. These counts move charge from anions to cations, so they compare only between sites with like neighbours, and to about 0.03 electron. In our tests an imbalance of under 0.2 electron followed the gradient poorly.", "The remaining notes are on the crystal's structure and ground state.", "Its volume ends 6% smaller than in the measured structure from which it began. The calculation leaves out thermal and zero-point expansion."]}, "run_times": {"this_property": ["r²SCAN+rVV10 single point with electric field gradients (48 atoms, 60 k-points): 25 s on 16 vCPUs (Intel Xeon).", "r²SCAN+rVV10 single point (48 atoms, 60 k-points): 26 s on 16 vCPUs (Intel Xeon).", "Together these used 14 vCPU-minutes."]}}